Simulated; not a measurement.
{"formula": "ScCo2Al", "space_group": "P4/mmm", "property": "optical response and colour of a metal", "method": {"name": "r²SCAN", "program": "dft", "known_error": "In our tests on 21 metals, its reflectance near 633 nm missed the measured one by 4 percentage points in the median, but by 19 to 28 in copper, TiN and AuAl₂, and in an earlier test by 38 in VN."}, "notes": ["The spectrum is that of independent particles, without local fields or spin–orbit coupling. The free electrons' damping isn't calculated, but taken as 0.1 eV. The transitions between bands are smeared by 0.1 eV, and their lifetimes, which would smooth peaks and dips, are left out.", "A reflectance is a flat surface's at normal incidence, and the colour is that of its mirror reflection in daylight. They and ε are means over polarisations. The film is free-standing and has that mean ε, and the sunlight is AM1.5G. The sphere is far smaller than the wavelength, and a value for a range is a mean over photon energy.", "These are the figures of the magnetic order that is given, and can change much with that order. The plasma energy and colour can be far off if the moments are false.", "The lowest plasmon is taken as the first energy at which ε₁ rises through zero with an ε₂ under 2, or under 5 if that zero is sharp. The strongest peak of energy loss can lie far higher. Over 8 eV ε₁ often grazes zero, so the plasmon can be many eV wide, and another zero could have counted. Its energy hasn't been tested against measurement.", "The remaining notes are on the crystal's structure and ground state.", "r²SCAN puts the magnetic metals Cr, Fe and Co too low in energy beside many of their compounds, so one that has been made can seem unstable, most of all where that element is among its competing phases.", "r²SCAN can give a metal moments that are too large, or that the real one lacks, and can choose the wrong order."], "caution": "The crystal's structure or ground state is in some doubt; see the notes after the results.", "values": {"unscreened_plasma_energy_of_free_electrons_eV": 3.46, "least_unscreened_plasma_energy_over_polarisations_eV": 3.23, "polarisation_of_plasmon_and_onset": "none, as they are those of the mean ε", "lowest_plasmon_eV": 15.32, "interband_onset_eV": null, "reflectance_percent": {"450 nm": 46, "550 nm": 53, "633 nm": 52, "650 nm": 52}, "permittivity_at_633_nm": {"ε1": 8.6, "ε2": 23}, "interband_ε2": {"0.5 eV": 22, "0.75 eV": 23, "1 eV": 17, "1.25 eV": 15, "1.5 eV": 16, "2 eV": 23, "3 eV": 14, "5 eV": 11}, "colour_CIELAB": {"L*": 77, "a*": -2, "b*": 5, "C*": 6}, "sunlight_absorbed_by_an_opaque_piece_percent": 50, "daylight_through_a_10_nm_film_percent": 21, "width_of_hyperbolic_range_eV": 0.0, "absorption_of_a_small_sphere_in_water_um2_per_um3": {"400 to 700 nm": 13, "700 to 1350 nm": 5.0}, "mean_interband_ε2_from_800_to_2500_nm": 19}, "structure": {"cell": {"a": 4.228, "c": 2.974}, "sites": [["Sc", "1a", 0, 0, 0], ["Co", "2e", 0, 0.5, 0.5], ["Al", "1c", 0.5, 0.5, 0]], "relaxed_in": "r²SCAN", "starting_structure": "a calculated one from the Open Quantum Materials Database"}, "ground_state": {"method": "r²SCAN", "program": "dft", "energy_above_hull_meV_per_atom": 56, "magnetic_order": "antiferromagnetic"}, "notes_on_the_results": {"notes": ["The free electrons' plasma energy is 3.46 eV (3.6 across c and 3.2 along c). The mean ε₁ first rises through zero at 0.87 eV, but with an ε₂ of 21 that is too damped to count as a plasmon. The lowest zero that is sharp, or has little loss, is the plasmon at 15.32 eV.", "Up to 8 eV, the mean ε₂ of the transitions between bands has a local peak of 24 at 1.9 eV. It is already over 1 at 0.3 eV, the lowest energy that is looked at, so no onset is given. A clear window, in which it stays under 1 just above the plasmon, is looked for only where the plasmon lies under 5 eV.", "The absorption of a small sphere of it in water has no strong, clear peak between 0.5 and 5 eV, but rises to 47 μm² per μm³ by 5 eV. The sphere's plasmon needs ε₁ near −3.5 and a small ε₂.", "From 4.17 eV to 4.67 eV, ε₁ is negative for one polarisation and positive for another, and that is the widest of several such stretches. But to count as hyperbolic it has to be larger in size than ε₂ in both, and no such range is 0.05 eV wide. Within that stretch it comes nearest at 4.40 eV, where ε is 1.9 + 12i across c and −3.5 + 16i along c.", "The remaining notes are on the crystal's structure and ground state.", "Another structure of this formula, one from the Materials Project in space group Fm-3m, lies 51 meV per atom below the crystal."]}, "run_times": {"this_property": ["r²SCAN single point with independent-particle optics (8 atoms, 2,028 k-points, 1,014-point k-mesh for the optics, 113 bands, k·p interpolation between the k-points, spin-polarised): 55 s on 16 vCPUs (AMD EPYC)."]}}